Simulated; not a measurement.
{"series": "Guests making the same hops into vacancies of amorphous Ti₄₂Si₈N₅₀, in which only the guest changes", "guest": "Si", "host": "amorphous Ti₄₂Si₈N₅₀", "what": "One Si atom on a site of Ti, hopping into a vacancy of that site's element beside it. A real glass needn't diffuse by vacancies, which can close up, above all when it's warm.", "method": "Plane-wave PAW DFT in our DFT code, in neutral cells at the host's own lattice, with a Gaussian smearing of 0.1 eV and no vibrational terms. r²SCAN relaxed the atoms to about 0.025 eV/Å, and ran climbing-image elastic bands to 0.06, at the one k-point (¼, ¼, ¼) and without the program's default test that a top has only one unstable direction. Its energies are single points with a search for lower electronic states, on a shifted 2×2×2 mesh, with a smooth cutoff centred on 510 eV, and are extrapolated to no smearing. PBEsol and RPBE have the same structures, scaled to the host's volume in that functional, with no relaxation or search of their own, so a very low barrier can come out negative. They start from r²SCAN's state, or for a foreign guest from V to Ni afresh, with a moment on it.", "search": "The learned potential PET-MAD-S 1.6 tried 24 random vacancies, each with up to three of its nearest like atoms. 20 stayed open at both ends of a hop with a barrier, and each took its easiest such hop. r²SCAN ran 12 of them for the host's own atom, and these are among those that it confirmed. So they aren't a fair sample of all its sites, and probably favour that atom over a guest. A guest starts from that atom's band. The potential also relaxed three bowed paths for it, and r²SCAN ran the lowest that went another way, if that was about as low. Other neighbours' hops, and the vacancy's way back round the guest, weren't tried.", "definitions": "The substitution energy is that of exchanging a host atom for the guest, with both elements as reservoirs. It and the binding count from any lower state to which the host relaxed once its atom was put back (host_settled_by_eV). A vacancy's formation energy is against its own element too. The binding is positive where the guest makes the vacancy cheaper to form. The barrier is the path's top over its start. The activation over the host's own atom is the guest's barrier, less that atom's on the same hop and less the binding. An element's reference is its crystal, relaxed in each functional: diamond-type Si; hexagonal close-packed Ti. A rate is (kT/h) exp(−barrier/kT), with that prefactor assumed, for a guest that is already at the start. It ignores the hop back, and so is no rate of diffusion. Neighbours lie within 0.45 Å of the sum of the two covalent radii. Charges and volumes are Bader's, and are null where the program warned of unstable basins at or beside the guest, and for Be, whose charges proved erratic. Moments are Hirshfeld's, and in a host that is otherwise no magnet a small one on the cell alone may be an artefact. atoms_near lists those within 3.6 Å of the guest, by their x, y and z from it in Å. band is at the one k-point, and gives each image's distance of the guest from its start in Å, and its energy in eV. Of the other bands, an unfinished one was usually stopped as too high, so its top is no saddle, and one to no well ends under 0.05 eV below its top. band's_warnings are the program's own codes. estimated_change_at_a_relaxed_volume_eV comes from the pressures and the bulk modulus, and isn't included in any value.", "lab_check": "This sort of host hasn't been checked. In metallic glasses, changes between guests in the main method's mean activation over the host's own atom missed those in measured activation energies of diffusion by 105% of their size.", "known_errors": "Sites differ, and one guest's barriers in one host scatter by a median 60% of their mean. A missed path leaves a barrier too high. Twice as many bowed paths from another seed moved 48 barriers by a mean of 0.000 eV (0.0% of their mean size). Going from the one k-point to the mesh moved 1309 barriers of voids and vacancies by a mean of 0.05 eV (5% of their mean size), and a 3×3×3 mesh then moved 16 voids' barriers by a mean of 0.02 eV (1% of their mean size). VASP's r²SCAN, on the same structures, differed from 23 barriers by a mean of 0.005 eV (0.5% of their mean size). The test of a top's order left 13 voids' barriers unchanged, 12 of them in metallic glasses. Three more, in trial cells of nitrides, gave no comparison, as the repeat found a lower start. No larger cell was tried.", "the_host": {"cells": "3 periodic cells with no surface, chosen from four or five for a low energy and no strong Bragg peak, though so small a cell can be partly ordered or demixed. Learned potentials quenched them from the melt (NEP89, under 1 GPa, at about 100 and 400 K/ps; PET-MAD-S 1.6 at about 200 K/ps), with springs to keep hot anions from pairing. The learned PET-MAD-S 1.6 annealed each briefly and kept whichever of 560 or more local disturbances, swaps of unlike atoms among them, lowered it, and r²SCAN relaxed it to about zero stress. Such a glass can still settle further, and a deposited film can be more porous, less pure or crystalline.", "atoms_in_a_cell": {"N": 60, "Si": 10, "Ti": 50}, "in_r²SCAN_without_spin": {"density_g_cm3": 4.37, "one_cell's_rough_bulk_modulus_GPa": 180, "states_at_the_Fermi_level_per_eV_and_atom": 0.34, "mean_Bader_charges_e": {"N": -1.82, "Si": 1.97, "Ti": 1.79}}}, "over_the_hops": {"on_Ti_sites": {"substitution_energy_eV": {"count": 4, "mean": {"r²SCAN": 1.98, "PBEsol": 1.9, "RPBE": 1.87}, "r²SCAN's_range": [1.03, 2.77], "r²SCAN's_standard_error": 0.36, "methods'_agreement_beyond_0.05_eV": {"on_each_member's_sign": {"agree": 4, "disagree": 0}, "on_each_pair's_order": {"agree": 6, "disagree": 0}}}, "binding_to_the_vacancy_eV": {"count": 2, "mean": {"r²SCAN": 0.56, "PBEsol": 0.72, "RPBE": 0.56}, "r²SCAN's_range": [0.55, 0.56], "r²SCAN's_standard_error": 0.01, "methods'_agreement_beyond_0.05_eV": {"on_each_member's_sign": {"agree": 2, "disagree": 0}, "on_each_pair's_order": {"agree": 0, "disagree": 0, "too_close_to_tell": 1}}}, "barrier_eV": {"count": 4, "mean": {"PBEsol": 1.16, "RPBE": 1.08}, "r²SCAN's_range": [0.13, 2.14], "r²SCAN's_standard_error": 0.43, "methods'_agreement_beyond_0.05_eV": {"on_each_member's_sign": {"agree": 4, "disagree": 0}, "on_each_pair's_order": {"agree": 6, "disagree": 0}}}, "activation_over_the_host's_own_atom_eV": {"count": 2, "mean": {"PBEsol": -0.24, "RPBE": -0.11}, "r²SCAN's_range": [0.41], "r²SCAN's_standard_error": 0.36, "methods'_agreement_beyond_0.05_eV": {"on_each_member's_sign": {"agree": 2, "disagree": 0}, "on_each_pair's_order": {"agree": 1, "disagree": 0}}}}}, "hops": [{"hop": 1, "cell": 1, "between_sites_of": "Ti", "barrier_eV": {"PBEsol": 1.51, "RPBE": 1.39}, "end_over_start_eV": {"r²SCAN": 0.53, "PBEsol": 0.36, "RPBE": 0.35}, "substitution_energy_eV": {"r²SCAN": 2.17, "PBEsol": 2.09, "RPBE": 2.11}, "binding_to_the_vacancy_eV": {"r²SCAN": 0.56, "PBEsol": 0.76, "RPBE": 0.59}, "activation_over_the_host's_own_atom_eV": {"r²SCAN": -0.3, "PBEsol": -0.67, "RPBE": -0.44}, "barrier_of_the_host's_own_atom_eV": {"r²SCAN": 1.4, "PBEsol": 1.41}, "vacancy's_formation_energy_with_no_guest_eV": {"r²SCAN": 3.11, "PBEsol": 3.57, "RPBE": 2.77}, "log10_of_the_hop's_rate_per_s": {"100 °C": {"r²SCAN": -9.5, "PBEsol": -7.5, "RPBE": -5.9, "spread": 3.6}, "400 °C": {"r²SCAN": 0.7, "PBEsol": 1.9, "RPBE": 2.7, "spread": 2.0}}, "in_r²SCAN": {"with_no_vacancy": {"distance_from_the_site_Å": 0.3, "neighbours": {"N": {"count": 4, "shortest_Å": 1.73, "mean_Å": 1.78}, "Ti": {"count": 5, "shortest_Å": 2.64, "mean_Å": 2.94}}, "charge_e": 3.11, "volume_Å³": 3.4, "moment_μB": 0.0, "cell's_moment_μB": 0.3}, "at_the_start": {"neighbours": {"N": {"count": 4, "shortest_Å": 1.74, "mean_Å": 1.78}, "Ti": {"count": 5, "shortest_Å": 2.95, "mean_Å": 3.01}}, "charge_e": 3.12, "volume_Å³": 3.5, "moment_μB": 0.0, "cell's_moment_μB": 0.4}, "at_the_top": {"neighbours": {"N": {"count": 4, "shortest_Å": 1.69, "mean_Å": 1.89}, "Ti": {"count": 4, "shortest_Å": 2.52, "mean_Å": 2.94}}, "charge_e": 2.77, "volume_Å³": 5.1, "moment_μB": 0.0, "atoms_near": "N 1.33 -0.36 -0.98; N -1.50 -0.69 -0.48; N -0.08 1.90 0.07; N -0.60 -1.06 1.89; Ti -1.70 0.76 1.70; N 2.04 -0.24 1.84; Ti 2.98 0.22 0.07; Ti 1.30 1.93 2.01; Ti 1.08 -2.07 -2.13; Si 1.10 2.93 -0.81; N -0.50 1.85 2.64; Ti -1.63 -2.47 -1.58; Si -1.55 2.98 0.07; Ti -2.52 -1.86 1.30; Ti 2.08 0.72 -2.63; Ti -3.25 -0.10 -1.12; N -2.89 1.91 0.42"}, "moving_most_across_the_top": "the guest", "at_the_end": {"neighbours": {"N": {"count": 4, "shortest_Å": 1.84, "mean_Å": 1.89}, "Si": {"count": 1, "shortest_Å": 2.65, "mean_Å": 2.65}, "Ti": {"count": 7, "shortest_Å": 2.7, "mean_Å": 2.94}}, "charge_e": 2.4, "volume_Å³": 6.4, "moment_μB": 0.0}, "jump_Å": 2.34, "neighbours_left_behind": 4, "other_atoms_that_moved_over_1_Å": [], "band": [[0.0, 0.0], [0.2, 0.51], [1.1, 1.26], [1.3, 1.67], [1.8, 1.35], [2.2, 0.46], [2.3, 0.5]], "band's_warnings": ["neb_end_point"], "moved_with_spin": false, "rise_in_the_cell's_pressure_from_start_to_top_GPa": 0.58, "estimated_change_at_a_relaxed_volume_eV": {"barrier": 0.02}}}, {"hop": 2, "cell": 1, "between_sites_of": "Ti", "barrier_eV": {"r²SCAN": 2.14, "PBEsol": 2.01, "RPBE": 1.78}, "end_over_start_eV": {"r²SCAN": 0.61, "PBEsol": 0.69, "RPBE": 0.4}, "substitution_energy_eV": {"r²SCAN": 1.03, "PBEsol": 1.06, "RPBE": 1.08}, "binding_to_the_vacancy_eV": {"r²SCAN": 0.55, "PBEsol": 0.67, "RPBE": 0.53}, "activation_over_the_host's_own_atom_eV": {"r²SCAN": 0.41, "PBEsol": 0.18, "RPBE": 0.23}, "barrier_of_the_host's_own_atom_eV": {"r²SCAN": 1.17, "PBEsol": 1.16, "RPBE": 1.02}, "log10_of_the_hop's_rate_per_s": {"100 °C": {"r²SCAN": -16.0, "PBEsol": -14.2, "RPBE": -11.1, "spread": 4.9}, "400 °C": {"r²SCAN": -2.8, "PBEsol": -1.9, "RPBE": -0.2, "spread": 2.6}}, "in_r²SCAN": {"with_no_vacancy": {"distance_from_the_site_Å": 0.3, "neighbours": {"N": {"count": 4, "shortest_Å": 1.68, "mean_Å": 1.73}, "Ti": {"count": 6, "shortest_Å": 2.59, "mean_Å": 2.86}}, "charge_e": 3.16, "volume_Å³": 3.0, "moment_μB": 0.0}, "at_the_start": {"neighbours": {"N": {"count": 4, "shortest_Å": 1.68, "mean_Å": 1.73}, "Ti": {"count": 5, "shortest_Å": 2.61, "mean_Å": 2.91}}, "charge_e": 3.16, "volume_Å³": 3.1, "moment_μB": 0.0, "cell's_moment_μB": 0.2, "atoms_near": "N -0.06 0.82 -1.47; N -1.23 0.76 0.94; N -0.03 -1.73 -0.05; N 1.51 0.43 0.83; Ti 1.55 -1.50 1.46; Ti -1.01 2.50 -0.65; Si 2.90 0.32 -0.26; Ti -1.63 -2.21 -1.08; N -0.03 -1.58 2.62; Ti -1.65 -0.48 2.58; Ti -1.77 0.32 -2.57; N 0.60 3.07 0.59; Ti -0.53 2.30 2.13; N -2.74 1.63 -1.28; N -0.99 -1.57 -2.90; Ti 0.71 1.51 -3.08; Ti -3.24 1.23 0.64"}, "at_the_top": {"neighbours": {"N": {"count": 3, "mean_Å": 1.86}, "Si": {"count": 1, "shortest_Å": 2.27, "mean_Å": 2.27}, "Ti": {"count": 3, "shortest_Å": 2.56, "mean_Å": 2.9}}, "charge_e": 1.92, "volume_Å³": 8.8, "moment_μB": 0.0, "cell's_moment_μB": 0.2, "atoms_near": "N -0.84 1.21 -0.75; N -0.73 -1.40 0.61; N 0.99 0.90 1.76; Si 2.13 0.66 0.38; Ti 0.82 -1.05 2.19; N -1.70 -1.18 -2.19; Ti -2.38 -1.86 -0.37; Ti -0.01 1.92 -2.43; N 1.32 0.07 -2.89; Ti -2.53 0.69 -1.87; N -2.21 1.48 1.82; Ti -1.82 2.68 0.23; N 1.04 -2.77 -1.36; Ti 0.06 -3.43 0.34; N 1.62 -2.81 1.44; N -0.76 -1.17 3.29"}, "moving_most_across_the_top": "N, 2.2 Å from the guest", "at_the_end": {"neighbours": {"N": {"count": 3, "shortest_Å": 1.72, "mean_Å": 1.75}, "Si": {"count": 1, "shortest_Å": 2.3, "mean_Å": 2.3}, "Ti": {"count": 4, "shortest_Å": 2.72, "mean_Å": 2.87}}, "charge_e": 2.39, "volume_Å³": 6.4, "moment_μB": 0.0}, "jump_Å": 1.52, "neighbours_left_behind": 4, "other_atoms_that_moved_over_1_Å": ["N 1.2"], "band": [[0.0, 0.0], [0.1, 0.15], [0.7, 1.91], [1.1, 2.11], [1.2, 1.59], [1.1, 1.27], [1.5, 0.99], [1.4, 1.02], [1.6, 0.97], [1.5, 0.52]], "moved_with_spin": false, "rise_in_the_cell's_pressure_from_start_to_top_GPa": 0.6, "estimated_change_at_a_relaxed_volume_eV": {"barrier": 0.0}}}, {"hop": 3, "cell": 2, "between_sites_of": "Ti", "no_binding": "The guest's places with and without the vacancy are 1.4 Å apart, so the difference between two sites might count as binding.", "doubts": ["At the start, the guest lies over 1 Å from its place in the hop of the host's own atom."], "barrier_eV": {"r²SCAN": 1.08, "PBEsol": 1.05, "RPBE": 1.03}, "end_over_start_eV": {"r²SCAN": 0.29, "PBEsol": 0.26, "RPBE": 0.29}, "substitution_energy_eV": {"r²SCAN": 2.77, "PBEsol": 2.57, "RPBE": 2.58}, "barrier_of_the_host's_own_atom_eV": {"r²SCAN": 0.87, "PBEsol": 0.89, "RPBE": 0.82}, "vacancy's_formation_energy_with_no_guest_eV": {"r²SCAN": 3.94, "PBEsol": 4.28, "RPBE": 3.41}, "log10_of_the_hop's_rate_per_s": {"100 °C": {"r²SCAN": -1.7, "PBEsol": -1.3, "RPBE": -1.0, "spread": 0.7}, "400 °C": {"r²SCAN": 5.0, "PBEsol": 5.3, "RPBE": 5.4, "spread": 0.4}}, "in_r²SCAN": {"with_no_vacancy": {"distance_from_the_site_Å": 0.4, "neighbours": {"N": {"count": 4, "shortest_Å": 1.74, "mean_Å": 1.79}, "Ti": {"count": 7, "shortest_Å": 2.85, "mean_Å": 2.97}}, "charge_e": 3.06, "volume_Å³": 3.9, "moment_μB": 0.0}, "at_the_start": {"neighbours": {"N": {"count": 4, "shortest_Å": 1.69, "mean_Å": 1.75}, "Ti": {"count": 3, "mean_Å": 2.87}}, "charge_e": 3.16, "volume_Å³": 3.5, "moment_μB": 0.0, "cell's_moment_μB": 1.1, "atoms_near": "N 0.71 0.74 1.34; N 0.79 -0.10 -1.57; N -1.52 0.68 -0.59; N -0.50 -1.68 0.29; Ti -2.49 -1.07 -0.64; Ti -0.74 0.21 -2.75; Ti 0.41 -2.43 -1.67; Si -1.39 -2.01 1.80; Ti 2.47 1.49 1.32; N -1.53 -1.60 -2.39; Ti 2.74 -0.37 -1.80; Ti -0.55 1.57 2.86; N 2.31 -2.27 -0.92; N -0.78 2.94 1.47; N -2.91 -1.37 1.29; N 3.42 0.58 -0.04"}, "at_the_top": {"neighbours": {"N": {"count": 3, "shortest_Å": 1.65, "mean_Å": 1.69}, "Ti": {"count": 5, "shortest_Å": 2.98, "mean_Å": 3.04}}, "charge_e": 3.02, "volume_Å³": 4.5, "moment_μB": 0.0, "cell's_moment_μB": 0.8, "atoms_near": "N 0.20 1.10 1.21; N -1.02 -1.36 0.19; N 0.23 0.27 -1.69; N 1.93 -1.60 1.29; N -2.46 0.99 -1.12; N 1.73 -1.92 -1.28; N 2.74 1.00 -0.32; Ti 1.94 1.95 1.13; Ti -0.12 -2.16 -2.07; Ti -2.80 -0.79 -0.78; Ti 2.16 -0.05 -2.19; Si -2.02 -1.70 1.67; Ti -1.40 0.64 -2.76; Ti 3.27 -1.00 0.08; Ti -1.16 1.96 2.63; N -1.98 -1.29 -2.63"}, "moving_most_across_the_top": "the guest", "at_the_end": {"neighbours": {"N": {"count": 4, "shortest_Å": 1.71, "mean_Å": 1.78}, "Ti": {"count": 4, "shortest_Å": 2.93, "mean_Å": 3.03}}, "charge_e": 3.13, "volume_Å³": 3.5, "moment_μB": 0.0, "cell's_moment_μB": 0.8}, "jump_Å": 1.41, "neighbours_left_behind": 3, "other_atoms_that_moved_over_1_Å": [], "band": [[0.0, 0.0], [0.0, 0.1], [0.0, 0.17], [0.0, 0.12], [0.1, 0.21], [0.2, 0.66], [0.7, 1.01], [1.4, 0.31], [1.4, 0.24]], "moved_with_spin": false, "rise_in_the_cell's_pressure_from_start_to_top_GPa": 0.35, "estimated_change_at_a_relaxed_volume_eV": {"barrier": 0.01}}}, {"hop": 4, "cell": 3, "between_sites_of": "Ti", "left_the_site": "With no vacancy beside it, the guest slid 1.0 Å off the site.", "no_binding": "The guest's places with and without the vacancy are 1.3 Å apart, so the difference between two sites might count as binding.", "doubts": ["Some of these results are doubtful; see the notes after them."], "barrier_eV": {"r²SCAN": 0.13, "PBEsol": 0.09, "RPBE": 0.1}, "end_over_start_eV": {"r²SCAN": -3.18, "PBEsol": -3.17, "RPBE": -2.95}, "substitution_energy_eV": {"r²SCAN": 1.97, "PBEsol": 1.9, "RPBE": 1.7}, "barrier_of_the_host's_own_atom_eV": {"r²SCAN": 0.74, "PBEsol": 0.69, "RPBE": 0.67}, "vacancy's_formation_energy_with_no_guest_eV": {"r²SCAN": 3.92, "PBEsol": 4.15, "RPBE": 3.42}, "log10_of_the_hop's_rate_per_s": {"100 °C": {"r²SCAN": 11.2, "PBEsol": 11.7, "RPBE": 11.5, "spread": 0.5}, "400 °C": {"r²SCAN": 12.2, "PBEsol": 12.5, "RPBE": 12.4, "spread": 0.3}}, "in_r²SCAN": {"with_no_vacancy": {"distance_from_the_site_Å": 1.0, "neighbours": {"N": {"count": 2, "shortest_Å": 1.74, "mean_Å": 1.77}, "Si": {"count": 1, "shortest_Å": 2.55, "mean_Å": 2.55}, "Ti": {"count": 1, "shortest_Å": 2.67, "mean_Å": 2.67}}, "charge_e": 1.33, "volume_Å³": 12.9, "moment_μB": 0.0}, "at_the_start": {"neighbours": {"N": {"count": 3, "shortest_Å": 1.74, "mean_Å": 1.83}, "Si": {"count": 1, "shortest_Å": 2.61, "mean_Å": 2.61}, "Ti": {"count": 3, "shortest_Å": 2.82, "mean_Å": 2.94}}, "charge_e": 2.23, "volume_Å³": 8.6, "moment_μB": 0.0, "cell's_moment_μB": 0.1}, "at_the_top": {"neighbours": {"N": {"count": 2, "shortest_Å": 1.73, "mean_Å": 1.78}, "Si": {"count": 1, "shortest_Å": 2.55, "mean_Å": 2.55}, "Ti": {"count": 4, "shortest_Å": 2.92, "mean_Å": 3.04}}, "charge_e": 1.9, "volume_Å³": 10.3, "moment_μB": 0.0, "cell's_moment_μB": 1.0, "atoms_near": "N -0.09 -1.69 0.33; N 0.71 1.33 1.04; N 2.14 -0.52 -0.70; Si -1.12 1.87 -1.32; N -2.63 -0.86 -0.83; Ti 2.69 0.86 0.75; Ti 2.02 -2.14 0.68; Ti -1.07 2.19 1.88; N -1.15 0.58 2.85; Ti 2.01 0.91 -2.24; Ti 0.93 3.03 -0.18; Si -0.23 -0.06 -3.29; Si -0.24 -3.29 -0.37; N -1.16 3.20 -0.06; Ti 1.84 -1.85 -2.29"}, "moving_most_across_the_top": "the guest", "at_the_end": {"neighbours": {"N": {"count": 4, "shortest_Å": 1.73, "mean_Å": 1.76}, "Ti": {"count": 2, "shortest_Å": 2.82, "mean_Å": 2.84}}, "charge_e": 3.14, "volume_Å³": 3.8, "moment_μB": 0.0}, "jump_Å": 3.03, "neighbours_left_behind": 6, "other_atoms_that_moved_over_1_Å": ["Si 1.0"], "band": [[0.0, 0.0], [0.2, 0.1], [1.2, -1.38], [1.2, -1.36], [1.3, -1.28], [1.3, -0.86], [1.3, -1.33], [1.6, -0.96], [2.8, -1.59], [3.0, -2.62], [3.0, -3.33]], "other_bands'_tops_eV": ["0.10"], "moved_with_spin": false, "rise_in_the_cell's_pressure_from_start_to_top_GPa": -0.21, "estimated_change_at_a_relaxed_volume_eV": {"barrier": 0.01}}, "notes_on_the_results": {"doubts": ["For the host's own atom: The motion across the top is chiefly that of other atoms, so the barrier of the hopping atom's own step may differ."]}}], "run_times": ["r²SCAN relaxations and elastic bands in our DFT code, for a hop into a vacancy, 4 runs (119 atoms): 31 to 42 s each on one H200.", "searches for lower electronic states, and single points in r²SCAN, PBEsol and RPBE, in our DFT code, 6 runs (119 to 120 atoms): 40 to 140 s each on one H200.", "a search for paths on the learned potential PET-MAD-S 1.6, 4 runs (119 atoms): 430 to 547 s each on 4 vCPUs (AMD EPYC).", "r²SCAN relaxations and elastic bands in our DFT code, for a hop into a vacancy, 4 runs (119 atoms): 483 to 2,389 s each on 16 vCPUs (AMD EPYC, AMD EPYC 9755, Intel Xeon).", "searches for lower electronic states, and single points in r²SCAN, PBEsol and RPBE, in our DFT code, 6 runs (119 to 120 atoms): 822 to 6,072 s each on 16 vCPUs (Intel Xeon).", "r²SCAN relaxations in our DFT code, of a guest on the host's site, 4 runs (120 atoms): 114 to 181 s each on 8 vCPUs (AMD EPYC, Intel Xeon).", "searches for lower electronic states, and single points in r²SCAN, PBEsol and RPBE, in our DFT code, 3 runs (119 to 120 atoms): 41 to 133 s each on one H100.", "r²SCAN relaxation of an element's crystal in our DFT code, 2 runs (2 atoms): 6 to 12 s each on 8 vCPUs (AMD EPYC).", "PBEsol relaxation of an element's crystal in our DFT code, 2 runs (2 atoms): 5 to 8 s each on 8 vCPUs (AMD EPYC).", "RPBE relaxation of an element's crystal in our DFT code, 2 runs (2 atoms): 6 to 8 s each on 8 vCPUs (AMD EPYC)."]}